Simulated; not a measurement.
{"material": "amorphous Ca₀.₈Ta₀.₂O₁.₃ on GaN", "family": "amorphous insulators on GaN and silicon carbide", "design": {"channel": "GaN", "host": "Ca", "guest": "Ta", "share": 0.2, "nitrogen": 0}, "what": "one periodic stack of amorphous Ca₀.₈Ta₀.₂O₁.₃ and GaN(0001), with two interfaces", "formula": "Ca40Ga120Ta10H18N120O74", "method": "Quenched from the melt with the learned potential PET-MAD, and partly relaxed in r²SCAN with the channel's inner planes held. The barriers use this stack's line-up, HSE06 edges for the channel, and dielectric-dependent PBE0 edges for the vibrating glass. The channel is two mirrored halves, whose backs are capped with hydrogen and face each other across a gap.", "check_against_measurements": {"summary": "Barriers for holes were compared with 18 photoemission values from three groups, mostly of simple oxides on GaN. A change of insulator within one group's values was 0.63 eV off, against 1.03 eV for predicting no change, but among the metal oxides alone it was hardly better than predicting no change. Barriers for electrons failed the same check (1.6 eV off, no better than no change), and oxynitrides, the interface's own dipole and the other properties are unchecked.", "properties": {"barrier for holes": {"bar": "missed, with an error in a change of 0.63 eV, where 0.5 was allowed and predicting no change gives 1.03", "least_change_taken_as_resolved": "0.65 eV"}}, "failed": {"barrier for electrons": "an error in a change of 1.63 eV, against a bar of 0.50 and 1.60 for predicting no change"}}, "known_limit": "Against 12 measured cases on GaN and SiC, ten of this method's conduction edges were within about 0.8 eV, as often high as low. MgO's was about 3 eV too low, and that of an oxide of Al and Ti 1.5 eV too high. So a change in the barrier for electrons between insulators was no better than predicting none.", "caveats": ["By our own rule, a cell is partly crystallised if its cations' strongest Bragg peak is over half a perfect crystal's. Glassy ones have 0.15 to 0.4 of it, and some lie between.", "The hybrid's gaps of these glasses can miss those of real films by about 2 eV either way. Silica's is 9.9 eV against a measured 8.9 (Afanas'ev and Stesmans, 2000), and MgO's barriers on GaN are 2.3 eV for holes and 0.1 for electrons, against a measured 1.2 and 2.8 (Supardan and colleagues, 2019)."], "quench_ps": 13.8, "partly_crystallised": false, "strongest_bragg_peak_of_the_cations": 0.358, "barriers_ev": {"electrons": 1.883, "holes": 0.453}, "r2scan_gap_at_one_k_point_ev": 1.833, "largest_force_left_ev_angstrom": 0.476, "structure_from_learned_potential": {"lattice_angstrom": [[9.567, 5.524, 0.0], [-9.567, 5.524, 0.0], [0.0, 0.0, 48.689]], "sites_fractional": [["Ga", 0.0167, 0.504, 0.5772], ["Ga", 0.16, 0.8316, 0.5811], ["Ga", 0.9985, 0.9949, 0.5772], ["Ga", 0.1653, 0.3362, 0.5691], ["Ga", 0.3384, 0.6798, 0.5784], ["Ga", 0.3408, 0.1791, 0.5797], ["Ga", 0.4991, 0.5082, 0.5786], ["Ga", 0.6731, 0.8457, 0.5779], ["Ga", 0.4973, 0.9978, 0.5679], ["Ga", 0.6742, 0.3294, 0.5795], ["Ga", 0.823, 0.6537, 0.5773], ["Ga", 0.8435, 0.1663, 0.5748], ["N", 0.1728, 0.6775, 0.5637], ["N", 0.33, 0.0038, 0.5655], ["N", 0.1681, 0.1668, 0.5643], ["N", 0.3327, 0.507, 0.5635], ["N", 0.5062, 0.836, 0.5613], ["N", 0.5093, 0.3417, 0.5652], ["N", 0.6643, 0.6726, 0.5642], ["N", 0.8391, 0.0, 0.562], ["N", 0.6711, 0.1639, 0.5632], ["N", 0.8402, 0.4941, 0.5644], ["N", 0.9952, 0.8267, 0.5644], ["N", 0.0002, 0.3348, 0.5604], ["Ga", 0.1675, 0.6686, 0.5238], ["Ga", 0.3293, 0.9997, 0.5232], ["Ga", 0.1664, 0.1646, 0.5229], ["Ga", 0.3356, 0.5031, 0.5227], ["Ga", 0.5012, 0.8314, 0.5217], ["Ga", 0.5021, 0.3351, 0.5244], ["Ga", 0.6667, 0.6679, 0.5238], ["Ga", 0.8337, 0.999, 0.5226], ["Ga", 0.6693, 0.1689, 0.5223], ["Ga", 0.8345, 0.4991, 0.524], ["Ga", 0.9991, 0.8315, 0.524], ["Ga", 0.9988, 0.3342, 0.5212], ["N", 0.0, 0.5, 0.5098], ["N", 0.1667, 0.8333, 0.5098], ["N", 0.0, 0.0, 0.5098], ["N", 0.1667, 0.3333, 0.5098], ["N", 0.3333, 0.6667, 0.5098], ["N", 0.3333, 0.1667, 0.5098], ["N", 0.5, 0.5, 0.5098], ["N", 0.6667, 0.8333, 0.5098], ["N", 0.5, 0.0, 0.5098], ["N", 0.6667, 0.3333, 0.5098], ["N", 0.8333, 0.6667, 0.5098], ["N", 0.8333, 0.1667, 0.5098], ["Ga", 0.0, 0.5, 0.4696], ["Ga", 0.1667, 0.8333, 0.4696], ["Ga", 0.0, 0.0, 0.4696], ["Ga", 0.1667, 0.3333, 0.4696], ["Ga", 0.3333, 0.6667, 0.4696], ["Ga", 0.3333, 0.1667, 0.4696], ["Ga", 0.5, 0.5, 0.4696], ["Ga", 0.6667, 0.8333, 0.4696], ["Ga", 0.5, 0.0, 0.4696], ["Ga", 0.6667, 0.3333, 0.4696], ["Ga", 0.8333, 0.6667, 0.4696], ["Ga", 0.8333, 0.1667, 0.4696], ["N", 0.1667, 0.6667, 0.4564], ["N", 0.3333, 1.0, 0.4564], ["N", 0.1667, 0.1667, 0.4564], ["N", 0.3333, 0.5, 0.4564], ["N", 0.5, 0.8333, 0.4564], ["N", 0.5, 0.3333, 0.4564], ["N", 0.6667, 0.6667, 0.4564], ["N", 0.8333, 1.0, 0.4564], ["N", 0.6667, 0.1667, 0.4564], ["N", 0.8333, 0.5, 0.4564], ["N", 0.0, 0.8333, 0.4564], ["N", 1.0, 0.3333, 0.4564], ["Ga", 0.1667, 0.6667, 0.4162], ["Ga", 0.3333, 1.0, 0.4162], ["Ga", 0.1667, 0.1667, 0.4162], ["Ga", 0.3333, 0.5, 0.4162], ["Ga", 0.5, 0.8333, 0.4162], ["Ga", 0.5, 0.3333, 0.4162], ["Ga", 0.6667, 0.6667, 0.4162], ["Ga", 0.8333, 1.0, 0.4162], ["Ga", 0.6667, 0.1667, 0.4162], ["Ga", 0.8333, 0.5, 0.4162], ["Ga", 0.0, 0.8333, 0.4162], ["Ga", 1.0, 0.3333, 0.4162], ["N", 0.0, 0.5, 0.4031], ["N", 0.1667, 0.8333, 0.4031], ["N", 0.0, 0.0, 0.4031], ["N", 0.1667, 0.3333, 0.4031], ["N", 0.3333, 0.6667, 0.4031], ["N", 0.3333, 0.1667, 0.4031], ["N", 0.5, 0.5, 0.4031], ["N", 0.6667, 0.8333, 0.4031], ["N", 0.5, 0.0, 0.4031], ["N", 0.6667, 0.3333, 0.4031], ["N", 0.8333, 0.6667, 0.4031], ["N", 0.8333, 0.1667, 0.4031], ["Ga", 0.0, 0.5, 0.3629], ["Ga", 0.1667, 0.8333, 0.3629], ["Ga", 0.0, 0.0, 0.3629], ["Ga", 0.1667, 0.3333, 0.3629], ["Ga", 0.3333, 0.6667, 0.3629], ["Ga", 0.3333, 0.1667, 0.3629], ["Ga", 0.5, 0.5, 0.3629], ["Ga", 0.6667, 0.8333, 0.3629], ["Ga", 0.5, 0.0, 0.3629], ["Ga", 0.6667, 0.3333, 0.3629], ["Ga", 0.8333, 0.6667, 0.3629], ["Ga", 0.8333, 0.1667, 0.3629], ["N", 0.1667, 0.6667, 0.3497], ["N", 0.3333, 1.0, 0.3497], ["N", 0.1667, 0.1667, 0.3497], ["N", 0.3333, 0.5, 0.3497], ["N", 0.5, 0.8333, 0.3497], ["N", 0.5, 0.3333, 0.3497], ["N", 0.6667, 0.6667, 0.3497], ["N", 0.8333, 1.0, 0.3497], ["N", 0.6667, 0.1667, 0.3497], ["N", 0.8333, 0.5, 0.3497], ["N", 0.0, 0.8333, 0.3497], ["N", 1.0, 0.3333, 0.3497], ["H", 0.3333, 1.0, 0.3288], ["H", 0.1667, 0.1667, 0.3288], ["H", 0.3333, 0.5, 0.3288], ["H", 0.5, 0.8333, 0.3288], ["H", 0.6667, 0.6667, 0.3288], ["H", 0.6667, 0.1667, 0.3288], ["H", 0.8333, 0.5, 0.3288], ["H", 0.0, 0.8333, 0.3288], ["H", 1.0, 0.3333, 0.3288], ["Ga", 0.003, 0.5017, 0.9983], ["Ga", 0.1681, 0.8272, 0.0013], ["Ga", 0.9955, 0.989, 0.9992], ["Ga", 0.1671, 0.3283, 0.9981], ["Ga", 0.3303, 0.6607, 0.9999], ["Ga", 0.3306, 0.1626, 0.9994], ["Ga", 0.4951, 0.4875, 0.9981], ["Ga", 0.6629, 0.835, 0.9997], ["Ga", 0.4957, 0.9996, 0.0016], ["Ga", 0.6666, 0.3296, 0.001], ["Ga", 0.8322, 0.6643, 0.0071], ["Ga", 0.8253, 0.1587, 0.9975], ["N", 0.1659, 0.6603, 0.0144], ["N", 0.3294, 0.9982, 0.014], ["N", 0.1615, 0.1599, 0.0125], ["N", 0.3336, 0.4937, 0.0124], ["N", 0.4945, 0.83, 0.0136], ["N", 0.4998, 0.3284, 0.0133], ["N", 0.6616, 0.6624, 0.0112], ["N", 0.8314, 0.9968, 0.0128], ["N", 0.6669, 0.1651, 0.0136], ["N", 0.8347, 0.4978, 0.0135], ["N", 0.0007, 0.8279, 0.0144], ["N", 0.9973, 0.329, 0.0103], ["Ga", 0.1667, 0.6656, 0.0536], ["Ga", 0.3331, 0.0004, 0.0536], ["Ga", 0.1662, 0.1661, 0.0527], ["Ga", 0.3329, 0.4988, 0.0527], ["Ga", 0.4986, 0.8327, 0.0534], ["Ga", 0.4996, 0.3325, 0.0532], ["Ga", 0.6638, 0.6661, 0.0534], ["Ga", 0.8335, 0.0004, 0.0528], ["Ga", 0.6674, 0.1663, 0.0534], ["Ga", 0.8343, 0.4982, 0.0541], ["Ga", 0.0021, 0.8349, 0.0544], ["Ga", 0.9998, 0.3324, 0.0518], ["N", 0.0, 0.5, 0.0665], ["N", 0.1667, 0.8333, 0.0665], ["N", 0.0, 0.0, 0.0665], ["N", 0.1667, 0.3333, 0.0665], ["N", 0.3333, 0.6667, 0.0665], ["N", 0.3333, 0.1667, 0.0665], ["N", 0.5, 0.5, 0.0665], ["N", 0.6667, 0.8333, 0.0665], ["N", 0.5, 0.0, 0.0665], ["N", 0.6667, 0.3333, 0.0665], ["N", 0.8333, 0.6667, 0.0665], ["N", 0.8333, 0.1667, 0.0665], ["Ga", 0.0, 0.5, 0.1067], ["Ga", 0.1667, 0.8333, 0.1067], ["Ga", 0.0, 0.0, 0.1067], ["Ga", 0.1667, 0.3333, 0.1067], ["Ga", 0.3333, 0.6667, 0.1067], ["Ga", 0.3333, 0.1667, 0.1067], ["Ga", 0.5, 0.5, 0.1067], ["Ga", 0.6667, 0.8333, 0.1067], ["Ga", 0.5, 0.0, 0.1067], ["Ga", 0.6667, 0.3333, 0.1067], ["Ga", 0.8333, 0.6667, 0.1067], ["Ga", 0.8333, 0.1667, 0.1067], ["N", 0.1667, 0.6667, 0.1198], ["N", 0.3333, 1.0, 0.1198], ["N", 0.1667, 0.1667, 0.1198], ["N", 0.3333, 0.5, 0.1198], ["N", 0.5, 0.8333, 0.1198], ["N", 0.5, 0.3333, 0.1198], ["N", 0.6667, 0.6667, 0.1198], ["N", 0.8333, 1.0, 0.1198], ["N", 0.6667, 0.1667, 0.1198], ["N", 0.8333, 0.5, 0.1198], ["N", 0.0, 0.8333, 0.1198], ["N", 1.0, 0.3333, 0.1198], ["Ga", 0.1667, 0.6667, 0.16], ["Ga", 0.3333, 1.0, 0.16], ["Ga", 0.1667, 0.1667, 0.16], ["Ga", 0.3333, 0.5, 0.16], ["Ga", 0.5, 0.8333, 0.16], ["Ga", 0.5, 0.3333, 0.16], ["Ga", 0.6667, 0.6667, 0.16], ["Ga", 0.8333, 1.0, 0.16], ["Ga", 0.6667, 0.1667, 0.16], ["Ga", 0.8333, 0.5, 0.16], ["Ga", 0.0, 0.8333, 0.16], ["Ga", 1.0, 0.3333, 0.16], ["N", 0.0, 0.5, 0.1732], ["N", 0.1667, 0.8333, 0.1732], ["N", 0.0, 0.0, 0.1732], ["N", 0.1667, 0.3333, 0.1732], ["N", 0.3333, 0.6667, 0.1732], ["N", 0.3333, 0.1667, 0.1732], ["N", 0.5, 0.5, 0.1732], ["N", 0.6667, 0.8333, 0.1732], ["N", 0.5, 0.0, 0.1732], ["N", 0.6667, 0.3333, 0.1732], ["N", 0.8333, 0.6667, 0.1732], ["N", 0.8333, 0.1667, 0.1732], ["Ga", 0.0, 0.5, 0.2134], ["Ga", 0.1667, 0.8333, 0.2134], ["Ga", 0.0, 0.0, 0.2134], ["Ga", 0.1667, 0.3333, 0.2134], ["Ga", 0.3333, 0.6667, 0.2134], ["Ga", 0.3333, 0.1667, 0.2134], ["Ga", 0.5, 0.5, 0.2134], ["Ga", 0.6667, 0.8333, 0.2134], ["Ga", 0.5, 0.0, 0.2134], ["Ga", 0.6667, 0.3333, 0.2134], ["Ga", 0.8333, 0.6667, 0.2134], ["Ga", 0.8333, 0.1667, 0.2134], ["N", 0.1667, 0.6667, 0.2265], ["N", 0.3333, 1.0, 0.2265], ["N", 0.1667, 0.1667, 0.2265], ["N", 0.3333, 0.5, 0.2265], ["N", 0.5, 0.8333, 0.2265], ["N", 0.5, 0.3333, 0.2265], ["N", 0.6667, 0.6667, 0.2265], ["N", 0.8333, 1.0, 0.2265], ["N", 0.6667, 0.1667, 0.2265], ["N", 0.8333, 0.5, 0.2265], ["N", 0.0, 0.8333, 0.2265], ["N", 1.0, 0.3333, 0.2265], ["H", 0.3333, 1.0, 0.2475], ["H", 0.1667, 0.1667, 0.2475], ["H", 0.3333, 0.5, 0.2475], ["H", 0.5, 0.8333, 0.2475], ["H", 0.6667, 0.6667, 0.2475], ["H", 0.6667, 0.1667, 0.2475], ["H", 0.8333, 0.5, 0.2475], ["H", 0.0, 0.8333, 0.2475], ["H", 1.0, 0.3333, 0.2475], ["O", 0.5115, 0.5821, 0.7155], ["O", 0.8262, 0.5059, 0.7882], ["O", 0.2234, 0.706, 0.7253], ["Ca", 0.1767, 0.1791, 0.7034], ["O", 0.243, 0.0251, 0.6873], ["Ca", 0.5154, 0.0567, 0.8148], ["O", 0.4862, 0.4557, 0.9599], ["O", 0.5502, 0.2479, 0.7912], ["O", 0.2796, 0.12, 0.8188], ["O", 0.971, 0.213, 0.9023], ["Ca", 0.5794, 0.0252, 0.6333], ["O", 0.6269, 0.843, 0.9632], ["O", 0.1771, 0.8139, 0.9645], ["Ta", 0.6499, 0.4373, 0.9342], ["O", 0.6916, 0.9044, 0.615], ["Ca", 0.1986, 0.0414, 0.6426], ["O", 0.5869, 0.0854, 0.8583], ["O", 0.3462, 0.2094, 0.6166], ["O", 0.905, 0.179, 0.6103], ["O", 0.7834, 0.9661, 0.8589], ["O", 0.7037, 0.753, 0.7654], ["O", 0.0609, 0.5479, 0.8472], ["O", 0.6411, 0.9408, 0.7997], ["Ca", 0.4756, 0.5708, 0.8666], ["O", 0.7984, 0.1353, 0.9597], ["O", 0.1793, 0.3087, 0.9598], ["O", 0.9849, 0.9722, 0.6154], ["Ca", 0.4986, 0.6489, 0.9366], ["Ca", 0.2041, 0.6829, 0.6407], ["Ca", 0.0108, 0.0539, 0.8797], ["Ca", 0.2699, 0.6459, 0.8223], ["Ca", 0.8888, 0.3492, 0.6356], ["O", 0.3883, 0.7578, 0.6124], ["Ca", 0.9416, 0.927, 0.765], ["O", 0.9338, 0.8959, 0.8128], ["Ca", 0.352, 0.4706, 0.7509], ["O", 0.1353, 0.8279, 0.6191], ["O", 0.7138, 0.6272, 0.9327], ["Ca", 0.4574, 0.0725, 0.6997], ["Ca", 0.3062, 0.9933, 0.9349], ["O", 0.7857, 0.1229, 0.6589], ["Ta", 0.9192, 0.4632, 0.818], ["O", 0.9406, 0.8142, 0.8833], ["O", 0.2919, 0.4692, 0.8429], ["Ta", 0.5964, 0.7564, 0.7934], ["Ca", 0.9441, 0.7952, 0.9302], ["Ca", 0.2549, 0.3872, 0.6398], ["Ca", 0.6218, 0.4523, 0.8101], ["Ca", 0.6551, 0.2982, 0.7506], ["O", 0.1042, 0.5282, 0.9107], ["Ca", 0.1205, 0.3931, 0.876], ["O", 0.8247, 0.2661, 0.7336], ["O", 0.8562, 0.2769, 0.8174], ["O", 0.1369, 0.8861, 0.7648], ["Ca", 0.6161, 0.2958, 0.8721], ["O", 0.7743, 0.4347, 0.9075], ["O", 0.0149, 0.5285, 0.9606], ["Ca", 0.756, 0.7666, 0.7107], ["O", 0.1838, 0.1358, 0.9162], ["O", 0.6636, 0.9134, 0.7173], ["O", 0.6447, 0.0919, 0.9097], ["Ca", 0.1395, 0.8977, 0.8127], ["O", 0.3353, 0.3572, 0.7923], ["O", 0.7007, 0.3649, 0.9636], ["Ca", 0.9824, 0.1215, 0.9417], ["O", 0.484, 0.0498, 0.7471], ["O", 0.5034, 0.0315, 0.9643], ["O", 0.3529, 0.4521, 0.9096], ["Ca", 0.0047, 0.3211, 0.7616], ["Ca", 0.8238, 0.4831, 0.6955], ["Ca", 0.1038, 0.8575, 0.7157], ["O", 0.0764, 0.5312, 0.7914], ["O", 0.3946, 0.3056, 0.7316], ["Ca", 0.5681, 0.4022, 0.6335], ["O", 0.3344, 0.1729, 0.962], ["Ca", 0.3288, 0.8352, 0.7632], ["O", 0.1069, 0.2025, 0.8447], ["O", 0.1515, 0.3555, 0.7268], ["O", 0.3058, 0.629, 0.9626], ["Ca", 0.6932, 0.039, 0.7545], ["O", 0.394, 0.8319, 0.9284], ["O", 0.483, 0.7857, 0.8598], ["O", 0.0825, 0.4907, 0.6113], ["O", 0.0573, 0.1625, 0.6589], ["O", 0.6677, 0.5423, 0.6753], ["O", 0.7911, 0.4912, 0.844], ["Ta", 0.5881, 0.963, 0.9391], ["Ta", 0.8829, 0.0407, 0.6396], ["Ca", 0.5252, 0.7098, 0.6392], ["O", 0.4573, 0.9169, 0.6687], ["Ca", 0.884, 0.327, 0.9286], ["O", 0.8918, 0.6607, 0.7232], ["Ca", 0.9056, 0.7506, 0.6393], ["O", 0.4874, 0.3026, 0.9154], ["O", 0.3744, 0.3349, 0.672], ["Ca", 0.8139, 0.7699, 0.8463], ["Ta", 0.1806, 0.6659, 0.9387], ["O", 0.1282, 0.7744, 0.9153], ["O", 0.9677, 0.9413, 0.9633], ["Ta", 0.6225, 0.9493, 0.8751], ["O", 0.8171, 0.8769, 0.6623], ["Ca", 0.4463, 0.7677, 0.7008], ["Ca", 0.3448, 0.157, 0.7712], ["Ta", 0.5068, 0.4216, 0.6992], ["Ca", 0.8572, 0.0977, 0.703], ["O", 0.6284, 0.8531, 0.9093], ["Ca", 0.1449, 0.5126, 0.6986], ["O", 0.4141, 0.6709, 0.7803], ["O", 0.9783, 0.9799, 0.7188], ["Ta", 0.2923, 0.2935, 0.8289], ["O", 0.9114, 0.1051, 0.7725], ["O", 0.3162, 0.8575, 0.8088], ["O", 0.461, 0.5134, 0.6155], ["O", 0.3164, 0.5845, 0.6661], ["O", 0.604, 0.316, 0.7046], ["O", 0.7658, 0.594, 0.6126], ["Ca", 0.8924, 0.0854, 0.8176], ["O", 0.6063, 0.6524, 0.8235], ["Ca", 0.9778, 0.6194, 0.8825], ["Ca", 0.0018, 0.6382, 0.7594], ["Ta", 0.3123, 0.2993, 0.9346], ["O", 0.6691, 0.2777, 0.6163], ["O", 0.4654, 0.3616, 0.8491], ["O", 0.9943, 0.5231, 0.6678]]}, "structure_after_r2scan": {"lattice_angstrom": [[9.567, 5.524, 0.0], [-9.567, 5.524, 0.0], [0.0, 0.0, 48.689]], "sites_fractional": [["Ga", 0.016, 0.5026, 0.5773], ["Ga", 0.1581, 0.8295, 0.5809], ["Ga", 0.9977, 0.9941, 0.5767], ["Ga", 0.1631, 0.3355, 0.57], ["Ga", 0.3368, 0.6776, 0.5779], ["Ga", 0.3402, 0.177, 0.5793], ["Ga", 0.4976, 0.5074, 0.5787], ["Ga", 0.6724, 0.8447, 0.5776], ["Ga", 0.4962, 0.9956, 0.5682], ["Ga", 0.6735, 0.3287, 0.5792], ["Ga", 0.8234, 0.6545, 0.5781], ["Ga", 0.8421, 0.1653, 0.5747], ["N", 0.1713, 0.6755, 0.5634], ["N", 0.3293, 0.0018, 0.5652], ["N", 0.1677, 0.167, 0.5642], ["N", 0.3312, 0.5052, 0.5634], ["N", 0.5057, 0.8347, 0.5611], ["N", 0.5088, 0.3413, 0.5651], ["N", 0.6641, 0.6716, 0.5643], ["N", 0.8382, 0.9995, 0.5617], ["N", 0.6696, 0.1626, 0.563], ["N", 0.8399, 0.4946, 0.5646], ["N", 0.9942, 0.8258, 0.5641], ["N", 0.9988, 0.3339, 0.5604], ["Ga", 0.1672, 0.6684, 0.5238], ["Ga", 0.3292, 0.9995, 0.5234], ["Ga", 0.1663, 0.165, 0.5231], ["Ga", 0.3351, 0.5026, 0.5229], ["Ga", 0.5012, 0.8314, 0.5218], ["Ga", 0.5021, 0.3354, 0.5245], ["Ga", 0.6668, 0.6678, 0.5241], ["Ga", 0.8336, 0.999, 0.5226], ["Ga", 0.6689, 0.1686, 0.5225], ["Ga", 0.8347, 0.4994, 0.5243], ["Ga", 0.9987, 0.831, 0.5241], ["Ga", 0.9989, 0.3342, 0.5214], ["N", 0.0, 0.5, 0.5098], ["N", 0.1667, 0.8333, 0.5098], ["N", 0.0, 0.0, 0.5098], ["N", 0.1667, 0.3333, 0.5098], ["N", 0.3333, 0.6667, 0.5098], ["N", 0.3333, 0.1667, 0.5098], ["N", 0.5, 0.5, 0.5098], ["N", 0.6667, 0.8333, 0.5098], ["N", 0.5, 0.0, 0.5098], ["N", 0.6667, 0.3333, 0.5098], ["N", 0.8333, 0.6667, 0.5098], ["N", 0.8333, 0.1667, 0.5098], ["Ga", 0.0, 0.5, 0.4696], ["Ga", 0.1667, 0.8333, 0.4696], ["Ga", 0.0, 0.0, 0.4696], ["Ga", 0.1667, 0.3333, 0.4696], ["Ga", 0.3333, 0.6667, 0.4696], ["Ga", 0.3333, 0.1667, 0.4696], ["Ga", 0.5, 0.5, 0.4696], ["Ga", 0.6667, 0.8333, 0.4696], ["Ga", 0.5, 0.0, 0.4696], ["Ga", 0.6667, 0.3333, 0.4696], ["Ga", 0.8333, 0.6667, 0.4696], ["Ga", 0.8333, 0.1667, 0.4696], ["N", 0.1667, 0.6667, 0.4564], ["N", 0.3333, 1.0, 0.4564], ["N", 0.1667, 0.1667, 0.4564], ["N", 0.3333, 0.5, 0.4564], ["N", 0.5, 0.8333, 0.4564], ["N", 0.5, 0.3333, 0.4564], ["N", 0.6667, 0.6667, 0.4564], ["N", 0.8333, 1.0, 0.4564], ["N", 0.6667, 0.1667, 0.4564], ["N", 0.8333, 0.5, 0.4564], ["N", 0.0, 0.8333, 0.4564], ["N", 1.0, 0.3333, 0.4564], ["Ga", 0.1667, 0.6667, 0.4162], ["Ga", 0.3333, 1.0, 0.4162], ["Ga", 0.1667, 0.1667, 0.4162], ["Ga", 0.3333, 0.5, 0.4162], ["Ga", 0.5, 0.8333, 0.4162], ["Ga", 0.5, 0.3333, 0.4162], ["Ga", 0.6667, 0.6667, 0.4162], ["Ga", 0.8333, 1.0, 0.4162], ["Ga", 0.6667, 0.1667, 0.4162], ["Ga", 0.8333, 0.5, 0.4162], ["Ga", 0.0, 0.8333, 0.4162], ["Ga", 1.0, 0.3333, 0.4162], ["N", 0.0, 0.5, 0.4031], ["N", 0.1667, 0.8333, 0.4031], ["N", 0.0, 0.0, 0.4031], ["N", 0.1667, 0.3333, 0.4031], ["N", 0.3333, 0.6667, 0.4031], ["N", 0.3333, 0.1667, 0.4031], ["N", 0.5, 0.5, 0.4031], ["N", 0.6667, 0.8333, 0.4031], ["N", 0.5, 0.0, 0.4031], ["N", 0.6667, 0.3333, 0.4031], ["N", 0.8333, 0.6667, 0.4031], ["N", 0.8333, 0.1667, 0.4031], ["Ga", 0.0, 0.5, 0.3629], ["Ga", 0.1667, 0.8333, 0.3629], ["Ga", 0.0, 0.0, 0.3629], ["Ga", 0.1667, 0.3333, 0.3629], ["Ga", 0.3333, 0.6667, 0.3629], ["Ga", 0.3333, 0.1667, 0.3629], ["Ga", 0.5, 0.5, 0.3629], ["Ga", 0.6667, 0.8333, 0.3629], ["Ga", 0.5, 0.0, 0.3629], ["Ga", 0.6667, 0.3333, 0.3629], ["Ga", 0.8333, 0.6667, 0.3629], ["Ga", 0.8333, 0.1667, 0.3629], ["N", 0.1667, 0.6667, 0.3497], ["N", 0.3333, 1.0, 0.3497], ["N", 0.1667, 0.1667, 0.3497], ["N", 0.3333, 0.5, 0.3497], ["N", 0.5, 0.8333, 0.3497], ["N", 0.5, 0.3333, 0.3497], ["N", 0.6667, 0.6667, 0.3497], ["N", 0.8333, 1.0, 0.3497], ["N", 0.6667, 0.1667, 0.3497], ["N", 0.8333, 0.5, 0.3497], ["N", 0.0, 0.8333, 0.3497], ["N", 1.0, 0.3333, 0.3497], ["H", 0.3333, 1.0, 0.3288], ["H", 0.1667, 0.1667, 0.3288], ["H", 0.3333, 0.5, 0.3288], ["H", 0.5, 0.8333, 0.3288], ["H", 0.6667, 0.6667, 0.3288], ["H", 0.6667, 0.1667, 0.3288], ["H", 0.8333, 0.5, 0.3288], ["H", 0.0, 0.8333, 0.3288], ["H", 1.0, 0.3333, 0.3288], ["Ga", 0.0, 0.5026, 0.0004], ["Ga", 0.1701, 0.8315, 0.0018], ["Ga", 0.9953, 0.991, 0.9983], ["Ga", 0.1654, 0.3296, 0.9981], ["Ga", 0.3296, 0.665, 0.9982], ["Ga", 0.3303, 0.1664, 0.999], ["Ga", 0.4939, 0.4918, 0.997], ["Ga", 0.6622, 0.8378, 0.9992], ["Ga", 0.4959, 0.0031, 0.0016], ["Ga", 0.6646, 0.3335, 0.0006], ["Ga", 0.8321, 0.6665, 0.0064], ["Ga", 0.8278, 0.1649, 0.9991], ["N", 0.1663, 0.6627, 0.0143], ["N", 0.3307, 0.003, 0.0141], ["N", 0.1608, 0.162, 0.0124], ["N", 0.3322, 0.498, 0.0115], ["N", 0.4931, 0.8324, 0.0132], ["N", 0.4981, 0.3326, 0.013], ["N", 0.6615, 0.6653, 0.0109], ["N", 0.8316, 0.9994, 0.0127], ["N", 0.6667, 0.1697, 0.0138], ["N", 0.8329, 0.4997, 0.0142], ["N", 0.0011, 0.8304, 0.0141], ["N", 0.9988, 0.3327, 0.0114], ["Ga", 0.1674, 0.666, 0.0536], ["Ga", 0.3335, 0.0014, 0.0536], ["Ga", 0.1659, 0.1662, 0.0524], ["Ga", 0.3328, 0.4997, 0.0522], ["Ga", 0.4981, 0.8328, 0.053], ["Ga", 0.4992, 0.3331, 0.0529], ["Ga", 0.6635, 0.6662, 0.0531], ["Ga", 0.8335, 0.0003, 0.0527], ["Ga", 0.6671, 0.1671, 0.0535], ["Ga", 0.8337, 0.4986, 0.0542], ["Ga", 0.0019, 0.835, 0.0541], ["Ga", 0.0003, 0.3328, 0.0524], ["N", 0.0, 0.5, 0.0665], ["N", 0.1667, 0.8333, 0.0665], ["N", 0.0, 0.0, 0.0665], ["N", 0.1667, 0.3333, 0.0665], ["N", 0.3333, 0.6667, 0.0665], ["N", 0.3333, 0.1667, 0.0665], ["N", 0.5, 0.5, 0.0665], ["N", 0.6667, 0.8333, 0.0665], ["N", 0.5, 0.0, 0.0665], ["N", 0.6667, 0.3333, 0.0665], ["N", 0.8333, 0.6667, 0.0665], ["N", 0.8333, 0.1667, 0.0665], ["Ga", 0.0, 0.5, 0.1067], ["Ga", 0.1667, 0.8333, 0.1067], ["Ga", 0.0, 0.0, 0.1067], ["Ga", 0.1667, 0.3333, 0.1067], ["Ga", 0.3333, 0.6667, 0.1067], ["Ga", 0.3333, 0.1667, 0.1067], ["Ga", 0.5, 0.5, 0.1067], ["Ga", 0.6667, 0.8333, 0.1067], ["Ga", 0.5, 0.0, 0.1067], ["Ga", 0.6667, 0.3333, 0.1067], ["Ga", 0.8333, 0.6667, 0.1067], ["Ga", 0.8333, 0.1667, 0.1067], ["N", 0.1667, 0.6667, 0.1198], ["N", 0.3333, 1.0, 0.1198], ["N", 0.1667, 0.1667, 0.1198], ["N", 0.3333, 0.5, 0.1198], ["N", 0.5, 0.8333, 0.1198], ["N", 0.5, 0.3333, 0.1198], ["N", 0.6667, 0.6667, 0.1198], ["N", 0.8333, 1.0, 0.1198], ["N", 0.6667, 0.1667, 0.1198], ["N", 0.8333, 0.5, 0.1198], ["N", 0.0, 0.8333, 0.1198], ["N", 1.0, 0.3333, 0.1198], ["Ga", 0.1667, 0.6667, 0.16], ["Ga", 0.3333, 1.0, 0.16], ["Ga", 0.1667, 0.1667, 0.16], ["Ga", 0.3333, 0.5, 0.16], ["Ga", 0.5, 0.8333, 0.16], ["Ga", 0.5, 0.3333, 0.16], ["Ga", 0.6667, 0.6667, 0.16], ["Ga", 0.8333, 1.0, 0.16], ["Ga", 0.6667, 0.1667, 0.16], ["Ga", 0.8333, 0.5, 0.16], ["Ga", 0.0, 0.8333, 0.16], ["Ga", 1.0, 0.3333, 0.16], ["N", 0.0, 0.5, 0.1732], ["N", 0.1667, 0.8333, 0.1732], ["N", 0.0, 0.0, 0.1732], ["N", 0.1667, 0.3333, 0.1732], ["N", 0.3333, 0.6667, 0.1732], ["N", 0.3333, 0.1667, 0.1732], ["N", 0.5, 0.5, 0.1732], ["N", 0.6667, 0.8333, 0.1732], ["N", 0.5, 0.0, 0.1732], ["N", 0.6667, 0.3333, 0.1732], ["N", 0.8333, 0.6667, 0.1732], ["N", 0.8333, 0.1667, 0.1732], ["Ga", 0.0, 0.5, 0.2134], ["Ga", 0.1667, 0.8333, 0.2134], ["Ga", 0.0, 0.0, 0.2134], ["Ga", 0.1667, 0.3333, 0.2134], ["Ga", 0.3333, 0.6667, 0.2134], ["Ga", 0.3333, 0.1667, 0.2134], ["Ga", 0.5, 0.5, 0.2134], ["Ga", 0.6667, 0.8333, 0.2134], ["Ga", 0.5, 0.0, 0.2134], ["Ga", 0.6667, 0.3333, 0.2134], ["Ga", 0.8333, 0.6667, 0.2134], ["Ga", 0.8333, 0.1667, 0.2134], ["N", 0.1667, 0.6667, 0.2265], ["N", 0.3333, 1.0, 0.2265], ["N", 0.1667, 0.1667, 0.2265], ["N", 0.3333, 0.5, 0.2265], ["N", 0.5, 0.8333, 0.2265], ["N", 0.5, 0.3333, 0.2265], ["N", 0.6667, 0.6667, 0.2265], ["N", 0.8333, 1.0, 0.2265], ["N", 0.6667, 0.1667, 0.2265], ["N", 0.8333, 0.5, 0.2265], ["N", 0.0, 0.8333, 0.2265], ["N", 1.0, 0.3333, 0.2265], ["H", 0.3333, 1.0, 0.2475], ["H", 0.1667, 0.1667, 0.2475], ["H", 0.3333, 0.5, 0.2475], ["H", 0.5, 0.8333, 0.2475], ["H", 0.6667, 0.6667, 0.2475], ["H", 0.6667, 0.1667, 0.2475], ["H", 0.8333, 0.5, 0.2475], ["H", 0.0, 0.8333, 0.2475], ["H", 1.0, 0.3333, 0.2475], ["O", 0.4996, 0.5665, 0.7144], ["O", 0.8415, 0.5448, 0.7973], ["O", 0.223, 0.7082, 0.7224], ["Ca", 0.1728, 0.1705, 0.7026], ["O", 0.2331, 0.011, 0.6856], ["Ca", 0.5003, 0.0388, 0.8166], ["O", 0.4796, 0.4665, 0.9587], ["O", 0.5389, 0.2339, 0.7901], ["O", 0.2551, 0.0996, 0.8176], ["O", 0.9798, 0.2318, 0.9019], ["Ca", 0.5787, 0.0256, 0.6333], ["O", 0.6258, 0.8525, 0.9632], ["O", 0.1977, 0.8223, 0.9656], ["Ta", 0.6407, 0.4494, 0.9335], ["O", 0.6882, 0.9035, 0.6144], ["Ca", 0.1891, 0.0358, 0.6416], ["O", 0.562, 0.0442, 0.861], ["O", 0.346, 0.2028, 0.616], ["O", 0.9027, 0.1785, 0.61], ["O", 0.7958, 0.9945, 0.8585], ["O", 0.6976, 0.7454, 0.7623], ["O", 0.0608, 0.5428, 0.847], ["O", 0.6269, 0.9161, 0.7998], ["Ca", 0.4742, 0.531, 0.8679], ["O", 0.8059, 0.1553, 0.9612], ["O", 0.1681, 0.3085, 0.9599], ["O", 0.9834, 0.9727, 0.6144], ["Ca", 0.4979, 0.6739, 0.9313], ["Ca", 0.2045, 0.6871, 0.6413], ["Ca", 0.0125, 0.0672, 0.8788], ["Ca", 0.2565, 0.6218, 0.8179], ["Ca", 0.8867, 0.3487, 0.6359], ["O", 0.3844, 0.7563, 0.6117], ["Ca", 0.9337, 0.9205, 0.7633], ["O", 0.9101, 0.8904, 0.8107], ["Ca", 0.3395, 0.4535, 0.7496], ["O", 0.131, 0.8238, 0.6185], ["O", 0.6941, 0.6357, 0.9271], ["Ca", 0.4421, 0.0486, 0.6975], ["Ca", 0.3077, 0.9979, 0.9351], ["O", 0.784, 0.1192, 0.6583], ["Ta", 0.9151, 0.453, 0.8193], ["O", 0.9406, 0.8176, 0.8793], ["O", 0.2956, 0.4629, 0.8422], ["Ta", 0.5926, 0.7359, 0.7921], ["Ca", 0.9215, 0.8066, 0.9254], ["Ca", 0.2476, 0.3864, 0.6401], ["Ca", 0.6199, 0.429, 0.8139], ["Ca", 0.6226, 0.2713, 0.7477], ["O", 0.0925, 0.533, 0.9106], ["Ca", 0.1317, 0.4077, 0.8772], ["O", 0.8564, 0.3783, 0.7367], ["O", 0.8476, 0.2688, 0.8106], ["O", 0.1313, 0.8841, 0.7642], ["Ca", 0.6107, 0.2643, 0.877], ["O", 0.7714, 0.4481, 0.9085], ["O", 0.002, 0.5279, 0.9623], ["Ca", 0.7398, 0.7479, 0.7112], ["O", 0.1786, 0.1382, 0.916], ["O", 0.6534, 0.9027, 0.7154], ["O", 0.6619, 0.1318, 0.911], ["Ca", 0.1125, 0.873, 0.812], ["O", 0.303, 0.3324, 0.7903], ["O", 0.6952, 0.3865, 0.9642], ["Ca", 0.9664, 0.1156, 0.9396], ["O", 0.4785, 0.0325, 0.7444], ["O", 0.5073, 0.0448, 0.9648], ["O", 0.3379, 0.4507, 0.9092], ["Ca", 0.9932, 0.3204, 0.7613], ["Ca", 0.817, 0.474, 0.6976], ["Ca", 0.0964, 0.846, 0.7158], ["O", 0.0671, 0.5198, 0.7902], ["O", 0.3945, 0.2942, 0.7312], ["Ca", 0.5625, 0.397, 0.6333], ["O", 0.3319, 0.1784, 0.9616], ["Ca", 0.3075, 0.8221, 0.7625], ["O", 0.0937, 0.2002, 0.8423], ["O", 0.1383, 0.3445, 0.7252], ["O", 0.304, 0.6429, 0.9601], ["Ca", 0.6688, 0.0046, 0.7544], ["O", 0.4534, 0.8663, 0.9222], ["O", 0.5524, 0.7633, 0.8767], ["O", 0.0828, 0.4865, 0.6112], ["O", 0.052, 0.154, 0.6584], ["O", 0.6607, 0.5344, 0.675], ["O", 0.7735, 0.4307, 0.8474], ["Ta", 0.6179, 0.9999, 0.941], ["Ta", 0.8782, 0.0341, 0.6385], ["Ca", 0.5178, 0.7103, 0.6396], ["O", 0.4503, 0.8968, 0.6664], ["Ca", 0.8813, 0.335, 0.9272], ["O", 0.8813, 0.6629, 0.722], ["Ca", 0.8973, 0.7222, 0.6443], ["O", 0.4817, 0.3106, 0.9148], ["O", 0.367, 0.3266, 0.6708], ["Ca", 0.7905, 0.7889, 0.8474], ["Ta", 0.1555, 0.6575, 0.9408], ["O", 0.1137, 0.7754, 0.918], ["O", 0.9668, 0.9411, 0.9625], ["Ta", 0.646, 0.9572, 0.8813], ["O", 0.8118, 0.8722, 0.6619], ["Ca", 0.4333, 0.7506, 0.7005], ["Ca", 0.3253, 0.1402, 0.772], ["Ta", 0.4997, 0.4083, 0.698], ["Ca", 0.8542, 0.0642, 0.7001], ["O", 0.7422, 0.9525, 0.9157], ["Ca", 0.1244, 0.5059, 0.699], ["O", 0.4103, 0.6536, 0.7788], ["O", 0.976, 0.9713, 0.7173], ["Ta", 0.277, 0.278, 0.8274], ["O", 0.8878, 0.0958, 0.7669], ["O", 0.3019, 0.841, 0.8088], ["O", 0.4574, 0.5116, 0.6154], ["O", 0.3014, 0.5743, 0.6661], ["O", 0.5908, 0.2941, 0.7006], ["O", 0.7655, 0.5936, 0.613], ["Ca", 0.8813, 0.0827, 0.8143], ["O", 0.6002, 0.6309, 0.8222], ["Ca", 0.9716, 0.6203, 0.8815], ["Ca", 0.9611, 0.5988, 0.7581], ["Ta", 0.3021, 0.3026, 0.9347], ["O", 0.6686, 0.2773, 0.6159], ["O", 0.4477, 0.3309, 0.8482], ["O", 0.9831, 0.5359, 0.6661]]}, "definitions": "The barrier for holes is the channel's valence edge less the insulator's, and that for electrons is the insulator's conduction edge less the channel's. By our own rule, the glass's valence edge passes over one filled level for every 20 anions, which in oxides usually puts it 0.2 to 0.7 eV under the highest, and with nitrogen can put it further. Its conduction edge passes over up to as many empty levels that are spread over fewer than ten atoms.", "run_times": ["r²SCAN and HSE06 on the channel's crystal (4 atoms): 11 s on 16 vCPUs (Intel Xeon).", "melt, quench and vibrations of the glass with PET-MAD, 6 runs (115 atoms): 1,773 to 2,283 s each on 4 vCPUs (AMD EPYC).", "r²SCAN relaxation of the glass in the DFT code, 6 runs (115 atoms): 332 to 1,734 s each on 16 vCPUs (Intel Xeon).", "levels of the glass in the DFT code, once with HSE06 and twice with dielectric-dependent PBE0, 6 runs (115 atoms): 503 to 662 s each on 16 vCPUs (Intel Xeon).", "melt and quench of the insulator on the channel with PET-MAD, 10 runs (292 atoms): 1,267 to 3,493 s each on 16 vCPUs (AMD EPYC, Intel Xeon).", "r²SCAN relaxation of the stack in the DFT code, 10 runs (382 atoms): 546 to 2,180 s each on 16 vCPUs (Intel Xeon)."]}